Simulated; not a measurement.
{"formula": "K3Br2F", "space_group": "Pnma", "property": "relaxed structure and formation energy", "method": {"name": "r²SCAN+rVV10", "program": "dft"}, "notes": ["A learned potential took the relaxation's first steps, and DFT finished it. No distortion of lower symmetry was looked for, except any that an order of spins or orbitals brings, so the crystal may be unstable against one.", "The hull is built from a list of measured and predicted phases of these elements, in the same method. Most of those were relaxed by a learned potential and then loosely by DFT, which in a few left the potential's cell as it was.", "A label such as K1 counts that element's sites, in the structure's order.", "The formation energy is relative to bcc K, solid Br₂ and F₂ molecules.", "Our list of phases has no other structure of this formula, so none was compared.", "The gap of a halide in r²SCAN+rVV10 is typically 25 to 35% too narrow, by our tests."], "values": {"formation_energy_eV_per_atom": -2.262, "energy_above_hull_meV_per_atom": 46, "cohesive_energy_eV_per_atom": 3.36, "band_gap_eV": 4.98, "gap_is_direct": true, "least_direct_gap_eV": 4.98, "density_g_per_cm3": 2.72, "volume_Å3_per_atom": 30.08, "magnetic_order": "none", "dimensions_of_bonding": 3, "is_polar": false, "nearest_neighbours_Å": {"K–F": 2.45, "K–Br": 3.28}, "neighbours": {"K1": "1 F at 2.47 Å and 5 Br (4 at 3.33 and 1 at 3.34 Å) [KFBr₅ octahedron, angles 81 to 103°]", "K2": "2 F at 2.50 Å (125° apart) and 4 Br (1 at 3.34, 1 at 3.36 and 2 at 3.41 Å)", "K3": "1 F at 2.45 Å and 5 Br (2 at 3.28, 1 at 3.33 and 2 at 3.38 Å) [KFBr₅ octahedron, angles 80 to 97°]", "Br1": "7 K at 3.33 to 3.41 Å", "Br2": "7 K at 3.28 to 3.36 Å", "F": "4 K (1 at 2.45, 1 at 2.47 and 2 at 2.50 Å)"}, "shortest_distances_of_other_pairs_Å": {"K–K": 3.77}, "lowest_mixture_of_other_formulas": [{"formula": "KBr", "space_group": "Fm-3m", "share_of_atoms": 0.667, "formation_energy_eV_per_atom": -1.979, "structure_is_from": "the Materials Project"}, {"formula": "KF", "space_group": "Fm-3m", "share_of_atoms": 0.333, "formation_energy_eV_per_atom": -2.967, "structure_is_from": "the Materials Project"}], "energy_above_that_mixture_meV_per_atom": 46}, "structure": {"cell": {"a": 12.466, "b": 4.439, "c": 13.045}, "sites": [["K", "4c", 0.0616, 0.25, 0.1481], ["K", "4c", 0.2232, 0.25, 0.7953], ["K", "4c", 0.358, 0.25, 0.0544], ["Br", "4c", 0.3334, 0.25, 0.4861], ["Br", "4c", 0.4887, 0.25, 0.8321], ["F", "4c", 0.2491, 0.25, 0.2103]], "relaxed_in": "r²SCAN+rVV10", "before_relaxation": {"source": "a calculated one from the Alexandria database", "space_group": "Pnma", "cell": {"a": 12.936, "b": 4.454, "c": 13.603}, "sites": [["K", "4c", 0.0639, 0.25, 0.1455], ["K", "4c", 0.2241, 0.25, 0.7931], ["K", "4c", 0.3569, 0.25, 0.0552], ["Br", "4c", 0.3356, 0.25, 0.4805], ["Br", "4c", 0.488, 0.25, 0.8331], ["F", "4c", 0.2473, 0.25, 0.205]]}}, "notes_on_the_results": {"notes": ["The relaxed crystal is itself among the listed phases, one from Alexandria.", "No moments survive from a start with parallel spins.", "The band gap is direct, at Γ."], "on_the_method": {"known_error": "On compounds with a large volume per atom in our tests, it missed measured formation enthalpies by 0.06 eV per atom and volumes by 1.7% on average. Its competing phases and elements may have used any of our builds. Put on one zero, their energies agreed within 0.13 meV per atom in nine of ten, but about one magnetic run in fifty ended in another state."}}, "run_times": {"relaxation_and_ground_state": ["The learned potential PET-MAD, first guess at the structure, which DFT may not use (24 atoms): 18 s on 4 vCPUs (AMD EPYC).", "r²SCAN+rVV10 single point (24 atoms, 12 k-points, spin-polarised): 50 s on 4 vCPUs (Intel Xeon).", "r²SCAN+rVV10 single point (24 atoms, 48 k-points): 10 s on 16 vCPUs (Intel Xeon).", "r²SCAN+rVV10 relaxation (24 atoms, 12 k-points, 6 steps): 20 s on 16 vCPUs (Intel Xeon).", "r²SCAN+rVV10 single point with band energies (24 atoms, 12 k-points, bands at 45 k-points): 21 s on 16 vCPUs (Intel Xeon).", "r²SCAN+rVV10 single point with band energies (24 atoms, 12 k-points, bands at 4 k-points): 13 s on 4 vCPUs (Intel Xeon).", "Together these used 19 vCPU-minutes."]}}